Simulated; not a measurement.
{"formula": "ZrPd", "space_group": "Cmcm", "property": "relaxed structure and ground state", "method": {"name": "RPBE", "program": "dft", "in_general": "The crystal is relaxed with density functional theory in a plane-wave PAW code, using RPBE, a GGA functional, with spin. DFT starts from a learned potential's guess (PET-MAD or PET-OMat) where that lies near the starting structure, and from the starting structure too where the guess goes far. A few collinear magnetic orders are tried wherever a moment survives, and the relaxation keeps the starting symmetry unless such an order lowers it. All this is at 0 K, for perfectly ordered crystals, without zero-point energy, spin–orbit coupling, a Hubbard U or long-range dispersion forces."}, "values": {"volume_Å3_per_atom": 19.67, "density_g_per_cm3": 8.34, "formation_energy_eV_per_atom": -0.644, "band_gap_eV": 0.0, "magnetic_order": "none"}, "structure": {"cell": {"a": 3.398, "b": 10.491, "c": 4.415}, "sites": [["Zr", "4c", 0, 0.1418, 0.25], ["Pd", "4c", 0, 0.4115, 0.25]], "relaxed_in": "RPBE", "starting_structure": "a calculated one from the Materials Project", "before_relaxation": {"space_group": "Cmcm", "cell": {"a": 3.377, "b": 10.417, "c": 4.333}, "sites": [["Zr", "4c", 0, 0.1408, 0.25], ["Pd", "4c", 0, 0.4108, 0.25]]}}, "notes_on_the_results": {"notes": ["Relaxed ZrPd: space group Cmcm, 4 atoms in the primitive cell, 19.67 Å³ per atom, 8.34 g/cm³", "Neighbours: Zr has 7 Pd (1 at 2.83, 4 at 2.84 and 2 at 2.95 Å) and 6 Zr (2 at 3.40 and 4 at 3.59 Å). Pd has 7 Zr (1 at 2.83, 4 at 2.84 and 2 at 2.95 Å) and 2 Pd at 2.88 Å.", "Formation energy: −0.644 eV per atom, from hcp Zr (space group P6_3/mmc) and fcc Pd (space group Fm-3m, ferromagnetic in RPBE, unlike the real metal).", "Magnetism: no moments. No lower state came from starting with parallel or opposed spins.", "Band gap (RPBE): none, so it is a metal. The density of states at the Fermi level, averaged over about 0.1 eV, is 0.71 per eV per atom."]}, "run_times": {"this_calculation": ["RPBE single point, 11 runs: from 6 s (4 atoms, 420 k-points, spin-polarised, light settings) to 29 s (8 atoms, 192 k-points, spin-polarised, light settings) on 4 vCPUs, summing to 2.2 min.", "RPBE relaxation (4 atoms, 480 k-points, 7 steps): 10 s on 4 vCPUs (AMD EPYC).", "RPBE relaxation (4 atoms, 2,646 k-points, 6 steps): 21 s on 16 vCPUs (AMD EPYC).", "RPBE single point with band energies (4 atoms, 576 k-points, bands at 446 k-points): 21 s on 4 vCPUs (Intel Xeon).", "Together these used 17 vCPU-minutes."]}}